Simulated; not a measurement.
{"formula": "Sc5Rh2In4", "space_group": "Pbam", "property": "electric field gradients and quadrupole couplings", "method": {"name": "r²SCAN", "program": "dft", "known_error": "In our tests on 74 crystals, 83 quadrupole couplings of various elements lay typically 10% from the measured ones, and within 25% four times in five, though small ones can be far off."}, "notes": ["The gradients are for atoms at rest. Vzz is the tensor's principal value of largest size. A coupling is the size of eQVzz/h, for the isotope's tabulated quadrupole moment Q (Stone, IAEA, INDC(NDS)-0833, 2021). A site's number counts its element's sites in the structure's order.", "Spin–orbit coupling is left out, which can move the gradients at and beside In. In our tests it moved some heavy elements' by next to nothing, and Bi's in Bi₂Se₃ by over half."], "caution": "Some of these results are doubtful; see the notes after them.", "structure": {"cell": {"a": 7.665, "b": 17.56, "c": 3.345}, "sites": [["Sc", "2a", 0, 0, 0], ["Sc", "4g", 0.1241, 0.4138, 0], ["Sc", "4g", 0.2436, 0.7212, 0], ["Rh", "4h", 0.0381, 0.306, 0.5], ["In", "4h", 0.0678, 0.8504, 0.5], ["In", "4h", 0.2033, 0.5672, 0.5]], "relaxed_in": "r²SCAN", "starting_structure": "a calculated one from the Materials Project"}, "values": {"sites": {"Sc1": {"Vzz_1e21_V_per_m2": -0.62, "asymmetry": 0.39, "isotope": "45Sc", "quadrupole_coupling_size_MHz": 3.29, "highest_NQR_line_MHz": 0.694}, "Sc2": {"Vzz_1e21_V_per_m2": 1.76, "asymmetry": 0.15, "isotope": "45Sc", "quadrupole_coupling_size_MHz": 9.37, "highest_NQR_line_MHz": 2.0}, "Sc3": {"Vzz_1e21_V_per_m2": 4.37, "asymmetry": 0.08, "isotope": "45Sc", "quadrupole_coupling_size_MHz": 23.3, "highest_NQR_line_MHz": 4.98}, "Rh": {"Vzz_1e21_V_per_m2": 11.3, "asymmetry": 0.62}, "In1": {"Vzz_1e21_V_per_m2": -9.78, "asymmetry": 0.68, "Vzz_axis": "towards a neighbouring Rh", "isotope": "115In", "quadrupole_coupling_size_MHz": 183, "highest_NQR_line_MHz": 29.3}, "In2": {"Vzz_1e21_V_per_m2": -11.9, "asymmetry": 0.25, "Vzz_axis": "towards a neighbouring Rh", "isotope": "115In", "quadrupole_coupling_size_MHz": 222, "highest_NQR_line_MHz": 36.8}}}, "ground_state": {"method": "r²SCAN", "program": "dft", "energy_above_hull_meV_per_atom": 0, "magnetic_order": "none"}, "notes_on_the_results": {"notes": ["By Löwdin's projections, In1's p orbital along the axis of Vzz holds 0.97 electrons, and the two across it 0.80 each on average; In2's p orbital along the axis of Vzz holds 0.98 electrons, and the two across it 0.80 each on average. These counts move charge from anions to cations, so they compare only between sites with like neighbours, and to about 0.03 electron. In our tests an imbalance of under 0.2 electron followed the gradient poorly.", "At Sc1, Sc2, Sc3 and Rh, a coarser mesh of k-points may change the gradient by up to a quarter, or by 0.04 × 10²¹ V/m² where it is small."]}, "run_times": {"this_property": ["r²SCAN single point with electric field gradients, 2 runs (22 atoms): 21 s (200 k-points) and 28 s (420 k-points) on 16 vCPUs (AMD EPYC).", "r²SCAN single point (22 atoms, 200 k-points): 37 s on 16 vCPUs (AMD EPYC).", "Together these used 23 vCPU-minutes."]}}